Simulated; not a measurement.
{"formula": "Mo3Ge", "space_group": "Pm-3n", "property": "surface energy and work function", "of": {"face": "(1 0 0)", "termination": "half a plane of Mo, with Mo2Ge at 1.23 Å beneath it as cut"}, "method": {"name": "r²SCAN on a slab", "program": "dft", "known_error": "In our r²SCAN tests, work functions were 0.2 eV too low on average and up to 0.7 (37 faces of 16 crystals), and five elements' mean surface energies within 21% of measurement; compounds' are untested."}, "notes": ["The surface stress is rough: in our test on one face of a metal, it went from 0.8 to 1.9 N/m with the mesh and the thickness.", "The cut leaves half of one plane on each side, and a face that ends in a whole plane can have very different values.", "The cut breaks 37.0 Mo–Mo (2.47 to 3.02 Å) and 24.6 Mo–Ge (2.76 Å) bonds per nm², for the two new faces together.", "The slab is bare and stoichiometric. A learned potential (PET-OMat) chose its cut and starting positions, from which r²SCAN relaxed it. A reconstruction may have been missed, and no other thickness was tried."], "structure": {"cell": {"a": 4.934}, "sites": [["Mo", "6c", 0.25, 0, 0.5], ["Ge", "2a", 0, 0, 0]], "relaxed_in": "r²SCAN", "starting_structure": "a calculated one from the Materials Project", "slab": {"atoms": 48, "thickness_A": 14.8, "surface_cell": {"a": 6.98, "b": 6.98, "gamma": 90.0}}}, "values": {"surface_energy_J_per_m2": 2.48, "work_function_eV": 4.34, "tensile_surface_stress_averaged_over_directions_N_per_m": 2.3, "outer_atoms_move_out_from_slab_middle_A": {"Mo": -0.27}}, "ground_state": {"method": "r²SCAN", "program": "dft", "energy_above_hull_meV_per_atom": 0, "magnetic_order": "none"}, "notes_on_the_results": {"notes": ["Another cut of this face gives 2.58 J/m², as the mean of its two sides."]}, "run_times": {"this_property": ["The learned potential PET-OMat, screening and relaxations of candidate slabs, 3 runs (at most 112 atoms): from 31 s (1 face) to 2.4 min (8 faces) on 16 vCPUs (AMD EPYC), summing to 3.9 min.", "r²SCAN relaxation in a fixed cell, 5 runs (cell with vacuum): from 1.9 min (24 atoms, 64 k-points, 5 steps) to 7.8 min (48 atoms, 30 k-points, 5 steps) on 16 vCPUs, summing to 20 min.", "r²SCAN single point (48 atoms, 56 k-points, cell with vacuum): 9 s on one H100 GPU.", "r²SCAN single point, 4 runs: from 30 s (8 atoms, 1,694 k-points) to 6.9 min (8 atoms, 1,848 k-points) on 4 vCPUs, summing to 10 min.", "r²SCAN single point, 4 runs (cell with vacuum): from 36 s (24 atoms, 88 k-points) to 85 s (48 atoms, 64 k-points) on 16 vCPUs (AMD EPYC), summing to 3.3 min.", "Together these used 7.8 vCPU-hours and 9 s of an H100.", "These runs were for 5 cuts of its faces together."]}}